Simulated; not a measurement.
{"material": "amorphous Hf₀.₆Ta₀.₄O₂.₂ on 4H-SiC", "family": "amorphous insulators on GaN and silicon carbide", "design": {"channel": "4H-SiC", "host": "Hf", "guest": "Ta", "share": 0.4, "nitrogen": 0}, "what": "one cell of amorphous Hf₀.₆Ta₀.₄O₂.₂", "formula": "Hf18Ta12O66", "method": "Quenched from the melt with the learned potential PET-MAD, which also gave the vibrations, and relaxed with its cell in r²SCAN (our DFT code). The gap with vibrations is from one snapshot, so its difference from the gap at rest is noisy. A gap is at Γ. It passes over one filled level for every 20 anions, and up to as many empty ones that are spread over fewer than ten atoms. The optical permittivity is from r²SCAN in VASP.", "check_against_measurements": {"summary": "Barriers for holes were compared with 18 photoemission values from three groups, mostly of simple oxides on GaN. A change of insulator within one group's values was 0.63 eV off, against 1.03 eV for predicting no change, but among the metal oxides alone it was hardly better than predicting no change. Barriers for electrons failed the same check (1.6 eV off, no better than no change), and oxynitrides, the interface's own dipole and the other properties are unchecked.", "properties": {"barrier for holes": {"bar": "missed, with an error in a change of 0.63 eV, where 0.5 was allowed and predicting no change gives 1.03", "least_change_taken_as_resolved": "0.65 eV"}}, "failed": {"barrier for electrons": "an error in a change of 1.63 eV, against a bar of 0.50 and 1.60 for predicting no change"}}, "known_limit": "Against 12 measured cases on GaN and SiC, ten of this method's conduction edges were within about 0.8 eV, as often high as low. MgO's was about 3 eV too low, and that of an oxide of Al and Ti 1.5 eV too high. So a change in the barrier for electrons between insulators was no better than predicting none.", "caveats": ["By our own rule, a cell is partly crystallised if its cations' strongest Bragg peak is over half a perfect crystal's. Glassy ones have 0.15 to 0.4 of it, and some lie between.", "The hybrid's gaps of these glasses can miss those of real films by about 2 eV either way. Silica's is 9.9 eV against a measured 8.9 (Afanas'ev and Stesmans, 2000), and MgO's barriers on GaN are 2.3 eV for holes and 0.1 for electrons, against a measured 1.2 and 2.8 (Supardan and colleagues, 2019)."], "quench_ps": 13.8, "partly_crystallised": false, "density_g_cm3": 8.25, "optical_permittivity_zz": 4.007, "gap_ev": {"r2scan": 4.12, "hse06": 5.207, "dielectric_dependent_pbe0": 5.973, "dielectric_dependent_pbe0_with_vibrations": 5.985}, "cations": {"Hf": {"anions_around": 6.389, "median_bond_angstrom": 2.11}, "Ta": {"anions_around": 5.75, "median_bond_angstrom": 1.956}}, "largest_force_left_ev_angstrom": 0.024, "structure_from_learned_potential": {"lattice_angstrom": [[10.916, 0.0, 0.0], [0.0, 10.916, 0.0], [0.0, 0.0, 10.916]], "sites_fractional": [["O", 0.0691, 0.3504, 0.2846], ["Ta", 0.244, 0.3233, 0.6571], ["O", 0.4473, 0.8293, 0.0494], ["O", 0.5382, 0.2248, 0.0451], ["Hf", 0.0068, 0.4505, 0.4535], ["Ta", 0.8057, 0.894, 0.2439], ["O", 0.8818, 0.997, 0.8812], ["O", 0.7779, 0.6663, 0.6268], ["O", 0.697, 0.6952, 0.1336], ["O", 0.6116, 0.6281, 0.4144], ["Hf", 0.7452, 0.0288, 0.7655], ["O", 0.7215, 0.4824, 0.8317], ["Ta", 0.3944, 0.7363, 0.6613], ["O", 0.0241, 0.6259, 0.54], ["O", 0.9168, 0.2489, 0.4459], ["Hf", 0.2718, 0.8009, 0.976], ["Hf", 0.1891, 0.7064, 0.4355], ["O", 0.7979, 0.7642, 0.932], ["Hf", 0.2112, 0.4662, 0.9396], ["O", 0.916, 0.5699, 0.8597], ["O", 0.1008, 0.5146, 0.1034], ["Hf", 0.7655, 0.5865, 0.2804], ["O", 0.367, 0.2046, 0.6991], ["O", 0.377, 0.6427, 0.4972], ["O", 0.4549, 0.5944, 0.7238], ["O", 0.8443, 0.2039, 0.7289], ["O", 0.5922, 0.6685, 0.9169], ["O", 0.5675, 0.3492, 0.7434], ["O", 0.2269, 0.8945, 0.1386], ["O", 0.375, 0.3712, 0.9092], ["Hf", 0.5227, 0.4779, 0.855], ["O", 0.035, 0.3723, 0.9244], ["O", 0.4477, 0.1314, 0.4661], ["O", 0.8035, 0.7595, 0.3597], ["O", 0.1416, 0.0825, 0.333], ["O", 0.3463, 0.0925, 0.9245], ["O", 0.2076, 0.4598, 0.7506], ["O", 0.0223, 0.0163, 0.6001], ["O", 0.3228, 0.1419, 0.1774], ["Ta", 0.6079, 0.8235, 0.0075], ["Hf", 0.4226, 0.0277, 0.7728], ["Hf", 0.0552, 0.6975, 0.1887], ["O", 0.7643, 0.9163, 0.6329], ["O", 0.4063, 0.4648, 0.294], ["O", 0.5784, 0.0995, 0.7057], ["Ta", 0.4779, 0.5112, 0.4384], ["O", 0.6621, 0.4309, 0.2644], ["Hf", 0.9658, 0.8462, 0.9281], ["Ta", 0.9282, 0.6247, 0.6856], ["O", 0.2828, 0.8685, 0.3978], ["O", 0.8383, 0.5115, 0.1003], ["O", 0.0958, 0.7353, 0.009], ["O", 0.5253, 0.8226, 0.5956], ["O", 0.6313, 0.2027, 0.2665], ["O", 0.3827, 0.39, 0.5519], ["Ta", 0.7407, 0.3096, 0.389], ["Hf", 0.6786, 0.3221, 0.1106], ["O", 0.2279, 0.6524, 0.2449], ["O", 0.377, 0.8316, 0.8126], ["O", 0.8176, 0.3003, 0.989], ["Hf", 0.8748, 0.3695, 0.8235], ["O", 0.5998, 0.3863, 0.4837], ["O", 0.1464, 0.9135, 0.8718], ["O", 0.8421, 0.2895, 0.2312], ["O", 0.0251, 0.186, 0.1216], ["O", 0.1231, 0.3093, 0.5287], ["Hf", 0.1389, 0.9115, 0.6897], ["O", 0.6092, 0.4678, 0.0249], ["O", 0.4589, 0.9812, 0.2664], ["O", 0.2564, 0.3536, 0.0926], ["O", 0.2982, 0.9827, 0.6524], ["O", 0.9921, 0.7776, 0.7474], ["O", 0.3009, 0.621, 0.9514], ["Ta", 0.7543, 0.5959, 0.9667], ["O", 0.2164, 0.7528, 0.6237], ["Hf", 0.2252, 0.4663, 0.2454], ["O", 0.9555, 0.5722, 0.2898], ["Ta", 0.0038, 0.1699, 0.2861], ["O", 0.9401, 0.4365, 0.6537], ["O", 0.8844, 0.0378, 0.293], ["O", 0.6093, 0.9433, 0.8775], ["O", 0.1799, 0.5132, 0.4195], ["Ta", 0.3699, 0.2207, 0.0359], ["Hf", 0.5266, 0.2519, 0.6007], ["Ta", 0.2809, 0.9818, 0.2709], ["Hf", 0.6915, 0.794, 0.5187], ["O", 0.9259, 0.8384, 0.1312], ["Hf", 0.9934, 0.1889, 0.617], ["O", 0.8179, 0.464, 0.4312], ["O", 0.6861, 0.9369, 0.1303], ["O", 0.1258, 0.2166, 0.737], ["O", 0.6729, 0.9382, 0.3902], ["Hf", 0.9732, 0.3699, 0.1007], ["O", 0.0607, 0.7911, 0.3434], ["Ta", 0.5649, 0.074, 0.3623], ["O", 0.6821, 0.1776, 0.4917]]}, "structure_after_r2scan": {"lattice_angstrom": [[10.94, 0.022, 0.106], [0.022, 10.822, -0.027], [0.106, -0.027, 10.949]], "sites_fractional": [["O", 0.0689, 0.3499, 0.2849], ["Ta", 0.2422, 0.3231, 0.6543], ["O", 0.4458, 0.8316, 0.0472], ["O", 0.5403, 0.2233, 0.0444], ["Hf", 0.0056, 0.4508, 0.4533], ["Ta", 0.8019, 0.8936, 0.2437], ["O", 0.8802, 0.997, 0.8794], ["O", 0.7761, 0.6665, 0.6283], ["O", 0.6959, 0.6959, 0.1363], ["O", 0.6115, 0.628, 0.4142], ["Hf", 0.7446, 0.0301, 0.7658], ["O", 0.7246, 0.4789, 0.8333], ["Ta", 0.3933, 0.7352, 0.6582], ["O", 0.0214, 0.628, 0.5396], ["O", 0.9158, 0.2475, 0.4446], ["Hf", 0.2716, 0.8042, 0.974], ["Hf", 0.1879, 0.7072, 0.4351], ["O", 0.7971, 0.7646, 0.9348], ["Hf", 0.2141, 0.4669, 0.9409], ["O", 0.9153, 0.5696, 0.8611], ["O", 0.1044, 0.5158, 0.1043], ["Hf", 0.7664, 0.5869, 0.2808], ["O", 0.365, 0.2062, 0.7009], ["O", 0.3768, 0.642, 0.4956], ["O", 0.4561, 0.5954, 0.724], ["O", 0.8443, 0.2037, 0.729], ["O", 0.5935, 0.6681, 0.9189], ["O", 0.5667, 0.3536, 0.7396], ["O", 0.2245, 0.8931, 0.1411], ["O", 0.3798, 0.3724, 0.9126], ["Hf", 0.5256, 0.4808, 0.8565], ["O", 0.0383, 0.3742, 0.9265], ["O", 0.445, 0.1329, 0.4668], ["O", 0.8045, 0.7592, 0.3603], ["O", 0.1407, 0.0826, 0.334], ["O", 0.3468, 0.0902, 0.9258], ["O", 0.2098, 0.4589, 0.752], ["O", 0.0215, 0.0143, 0.5985], ["O", 0.3261, 0.1417, 0.1794], ["Ta", 0.6074, 0.8255, 0.0084], ["Hf", 0.4194, 0.0276, 0.7697], ["Hf", 0.0579, 0.6994, 0.1888], ["O", 0.7641, 0.9178, 0.6319], ["O", 0.4072, 0.4628, 0.2917], ["O", 0.577, 0.0992, 0.7054], ["Ta", 0.4784, 0.5094, 0.4349], ["O", 0.6627, 0.4311, 0.2647], ["Hf", 0.9649, 0.8477, 0.9302], ["Ta", 0.9253, 0.6249, 0.6858], ["O", 0.2836, 0.8691, 0.3987], ["O", 0.8396, 0.5119, 0.1011], ["O", 0.0976, 0.7361, 0.008], ["O", 0.5246, 0.8238, 0.5949], ["O", 0.6305, 0.2026, 0.2671], ["O", 0.3813, 0.3897, 0.5484], ["Ta", 0.741, 0.3083, 0.3884], ["Hf", 0.6793, 0.3204, 0.1114], ["O", 0.2293, 0.6521, 0.246], ["O", 0.375, 0.833, 0.8099], ["O", 0.8205, 0.2992, 0.9903], ["Hf", 0.8798, 0.3673, 0.8265], ["O", 0.5995, 0.386, 0.4827], ["O", 0.1437, 0.9164, 0.8722], ["O", 0.8425, 0.2879, 0.2309], ["O", 0.0284, 0.1854, 0.1208], ["O", 0.1226, 0.3087, 0.5268], ["Hf", 0.1367, 0.9121, 0.6911], ["O", 0.6118, 0.4669, 0.0262], ["O", 0.459, 0.9787, 0.2667], ["O", 0.2562, 0.3519, 0.0928], ["O", 0.2953, 0.9841, 0.6517], ["O", 0.991, 0.7771, 0.7495], ["O", 0.3034, 0.6226, 0.9497], ["Ta", 0.7557, 0.5946, 0.9687], ["O", 0.2153, 0.753, 0.6234], ["Hf", 0.2269, 0.4655, 0.2461], ["O", 0.9565, 0.5724, 0.288], ["Ta", 0.0031, 0.1685, 0.2848], ["O", 0.9405, 0.4367, 0.6537], ["O", 0.8829, 0.037, 0.2904], ["O", 0.6115, 0.9427, 0.8782], ["O", 0.1788, 0.5127, 0.4193], ["Ta", 0.3724, 0.2193, 0.0361], ["Hf", 0.5262, 0.2523, 0.601], ["Ta", 0.2808, 0.9812, 0.2716], ["Hf", 0.6922, 0.7947, 0.5196], ["O", 0.9248, 0.8365, 0.1316], ["Hf", 0.9928, 0.1878, 0.6141], ["O", 0.8175, 0.4637, 0.4307], ["O", 0.6846, 0.9386, 0.1309], ["O", 0.121, 0.2172, 0.7347], ["O", 0.6703, 0.9368, 0.3902], ["Hf", 0.976, 0.3709, 0.1027], ["O", 0.0614, 0.7922, 0.3447], ["Ta", 0.5622, 0.0733, 0.3619], ["O", 0.6815, 0.1751, 0.4904]]}, "run_times": ["r²SCAN and HSE06 on the channel's crystal in our DFT code (8 atoms): 8 s on 16 vCPUs (Intel Xeon).", "melt, quench and vibrations of the glass with PET-MAD, 6 runs (96 atoms): 2,324 to 2,488 s each on 4 vCPUs (AMD EPYC).", "r²SCAN relaxation of the glass in our DFT code, 6 runs (96 atoms): 133 to 468 s each on 16 vCPUs (AMD EPYC, Intel Xeon).", "levels of the glass in our DFT code, once with HSE06 and twice with dielectric-dependent PBE0, 6 runs (96 atoms): 323 to 641 s each on 16 vCPUs (AMD EPYC, Intel Xeon).", "melt and quench of the insulator on the channel with PET-MAD, 10 runs (276 atoms): 741 to 1,582 s each on 16 vCPUs (AMD EPYC, Intel Xeon).", "r²SCAN relaxation of the stack in our DFT code, 10 runs (372 atoms): 220 to 579 s each on 16 vCPUs (AMD EPYC, Intel Xeon)."]}